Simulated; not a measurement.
{"material": "amorphous Zn₀.₈Mg₀.₂O₁ on GaN", "family": "amorphous insulators on GaN and silicon carbide", "design": {"channel": "GaN", "host": "Zn", "guest": "Mg", "share": 0.2, "nitrogen": 0}, "what": "one cell of amorphous Zn₀.₈Mg₀.₂O₁", "formula": "Mg14Zn56O70", "method": "Quenched from the melt with the learned potential PET-MAD, which also gave the vibrations, and relaxed with its cell in r²SCAN (our DFT code). The gap with vibrations is from one snapshot, so its difference from the gap at rest is noisy. A gap is at Γ. It passes over one filled level for every 20 anions, and up to as many empty ones that are spread over fewer than ten atoms. The optical permittivity is from r²SCAN in VASP.", "check_against_measurements": {"summary": "Barriers for holes were compared with 18 photoemission values from three groups, mostly of simple oxides on GaN. A change of insulator within one group's values was 0.63 eV off, against 1.03 eV for predicting no change, but among the metal oxides alone it was hardly better than predicting no change. Barriers for electrons failed the same check (1.6 eV off, no better than no change), and oxynitrides, the interface's own dipole and the other properties are unchecked.", "properties": {"barrier for holes": {"bar": "missed, with an error in a change of 0.63 eV, where 0.5 was allowed and predicting no change gives 1.03", "least_change_taken_as_resolved": "0.65 eV"}}, "failed": {"barrier for electrons": "an error in a change of 1.63 eV, against a bar of 0.50 and 1.60 for predicting no change"}}, "known_limit": "Against 12 measured cases on GaN and SiC, ten of this method's conduction edges were within about 0.8 eV, as often high as low. MgO's was about 3 eV too low, and that of an oxide of Al and Ti 1.5 eV too high. So a change in the barrier for electrons between insulators was no better than predicting none.", "caveats": ["By our own rule, a cell is partly crystallised if its cations' strongest Bragg peak is over half a perfect crystal's. Glassy ones have 0.15 to 0.4 of it, and some lie between.", "The hybrid's gaps of these glasses can miss those of real films by about 2 eV either way. Silica's is 9.9 eV against a measured 8.9 (Afanas'ev and Stesmans, 2000), and MgO's barriers on GaN are 2.3 eV for holes and 0.1 for electrons, against a measured 1.2 and 2.8 (Supardan and colleagues, 2019)."], "quench_ps": 15.6, "partly_crystallised": false, "density_g_cm3": 5.003, "optical_permittivity_zz": 4.079, "gap_ev": {"r2scan": 1.448, "hse06": 2.608, "dielectric_dependent_pbe0": 3.284, "dielectric_dependent_pbe0_with_vibrations": 3.055}, "cations": {"Mg": {"anions_around": 4.714, "median_bond_angstrom": 2.044}, "Zn": {"anions_around": 3.929, "median_bond_angstrom": 1.981}}, "largest_force_left_ev_angstrom": 0.049, "structure_from_learned_potential": {"lattice_angstrom": [[11.978, 0.0, 0.0], [0.0, 11.978, 0.0], [0.0, 0.0, 11.978]], "sites_fractional": [["Zn", 0.4495, 0.5629, 0.8382], ["O", 0.4847, 0.6035, 0.1742], ["O", 0.0495, 0.1595, 0.0453], ["Mg", 0.6913, 0.1954, 0.6539], ["O", 0.0379, 0.2932, 0.2373], ["Zn", 0.12, 0.2565, 0.4841], ["Mg", 0.1307, 0.2334, 0.911], ["O", 0.637, 0.8182, 0.9984], ["O", 0.4911, 0.4199, 0.7928], ["Mg", 0.0852, 0.5546, 0.0692], ["O", 0.5097, 0.7636, 0.3817], ["O", 0.3638, 0.4045, 0.5946], ["O", 0.2005, 0.5177, 0.1834], ["Zn", 0.1756, 0.7275, 0.4735], ["O", 0.5316, 0.0275, 0.8629], ["O", 0.027, 0.6809, 0.1622], ["Zn", 0.5106, 0.4565, 0.6344], ["Zn", 0.2682, 0.4819, 0.4775], ["Zn", 0.479, 0.8894, 0.4766], ["Zn", 0.1839, 0.112, 0.706], ["O", 0.7061, 0.2448, 0.8162], ["O", 0.9366, 0.9226, 0.8042], ["Mg", 0.4106, 0.2029, 0.1003], ["Zn", 0.3851, 0.3591, 0.9144], ["O", 0.1125, 0.3978, 0.9932], ["O", 0.1627, 0.658, 0.9605], ["O", 0.3322, 0.651, 0.7719], ["O", 0.0082, 0.5531, 0.3699], ["Zn", 0.7918, 0.0386, 0.2382], ["Mg", 0.6785, 0.7676, 0.3587], ["O", 0.8574, 0.6193, 0.5362], ["Zn", 0.6967, 0.3841, 0.436], ["Mg", 0.3783, 0.2427, 0.567], ["Zn", 0.0094, 0.1361, 0.2631], ["Zn", 0.0037, 0.3127, 0.0787], ["Zn", 0.9894, 0.0296, 0.9378], ["O", 0.5209, 0.1731, 0.6264], ["O", 0.3427, 0.8698, 0.951], ["O", 0.7325, 0.748, 0.7796], ["Zn", 0.3561, 0.9537, 0.1003], ["Zn", 0.1271, 0.6229, 0.287], ["O", 0.2803, 0.2646, 0.8394], ["Mg", 0.8442, 0.5809, 0.3699], ["O", 0.2173, 0.2292, 0.6084], ["O", 0.0588, 0.7201, 0.7289], ["Zn", 0.6503, 0.6661, 0.889], ["Mg", 0.3126, 0.7138, 0.9213], ["Zn", 0.5945, 0.2176, 0.2547], ["O", 0.3157, 0.0919, 0.0177], ["O", 0.7004, 0.0101, 0.6715], ["Zn", 0.0256, 0.6652, 0.8669], ["O", 0.1544, 0.5792, 0.5413], ["O", 0.4909, 0.6968, 0.9189], ["Zn", 0.2324, 0.9728, 0.8975], ["Zn", 0.1618, 0.0655, 0.1055], ["Zn", 0.3584, 0.0962, 0.3337], ["Zn", 0.6926, 0.618, 0.5596], ["O", 0.8397, 0.7394, 0.3098], ["O", 0.5934, 0.9996, 0.4194], ["O", 0.7448, 0.1829, 0.2219], ["Zn", 0.9453, 0.3053, 0.6802], ["O", 0.4971, 0.8721, 0.6429], ["Zn", 0.6716, 0.0915, 0.8825], ["Zn", 0.0572, 0.8729, 0.7114], ["Zn", 0.215, 0.5016, 0.908], ["Zn", 0.284, 0.9367, 0.6025], ["Mg", 0.395, 0.1354, 0.8719], ["Zn", 0.7263, 0.9686, 0.5099], ["O", 0.7008, 0.7948, 0.525], ["O", 0.3315, 0.0324, 0.7388], ["O", 0.713, 0.2242, 0.4833], ["Zn", 0.2475, 0.3641, 0.7064], ["Zn", 0.4965, 0.0275, 0.6951], ["Zn", 0.545, 0.9559, 0.255], ["Zn", 0.5659, 0.1512, 0.467], ["Zn", 0.0513, 0.8052, 0.0733], ["O", 0.4941, 0.2512, 0.966], ["Zn", 0.0314, 0.9932, 0.4924], ["Zn", 0.7518, 0.8606, 0.0963], ["O", 0.982, 0.3485, 0.5203], ["O", 0.486, 0.1061, 0.2134], ["O", 0.0858, 0.8596, 0.4098], ["Mg", 0.1946, 0.6353, 0.6882], ["O", 0.6982, 0.907, 0.236], ["O", 0.9432, 0.9942, 0.2353], ["O", 0.3918, 0.5254, 0.3765], ["O", 0.1233, 0.9813, 0.622], ["O", 0.2726, 0.7764, 0.5927], ["O", 0.6965, 0.5043, 0.8757], ["Zn", 0.8671, 0.7735, 0.5282], ["O", 0.1228, 0.0772, 0.8463], ["O", 0.0144, 0.14, 0.4279], ["Zn", 0.8472, 0.2415, 0.9108], ["O", 0.9498, 0.5598, 0.9551], ["Zn", 0.9465, 0.8583, 0.3263], ["Zn", 0.359, 0.4992, 0.1389], ["O", 0.6683, 0.5926, 0.3829], ["Zn", 0.8008, 0.3316, 0.2021], ["Zn", 0.6055, 0.3489, 0.8806], ["O", 0.987, 0.2795, 0.8363], ["O", 0.8265, 0.0781, 0.9174], ["Zn", 0.0072, 0.4428, 0.8469], ["O", 0.5911, 0.3739, 0.2965], ["O", 0.3375, 0.9717, 0.4454], ["O", 0.9169, 0.4658, 0.7082], ["O", 0.745, 0.5747, 0.1319], ["Mg", 0.9942, 0.5227, 0.5585], ["Zn", 0.8757, 0.208, 0.4859], ["O", 0.4272, 0.2216, 0.4107], ["Mg", 0.3982, 0.7071, 0.2758], ["O", 0.1532, 0.4824, 0.7626], ["O", 0.1077, 0.9336, 0.0161], ["O", 0.2455, 0.7341, 0.3192], ["O", 0.207, 0.355, 0.3947], ["Mg", 0.2286, 0.897, 0.3385], ["O", 0.5301, 0.6214, 0.6061], ["O", 0.8634, 0.1714, 0.6475], ["O", 0.8819, 0.9265, 0.4927], ["Mg", 0.4149, 0.7292, 0.6555], ["Zn", 0.1979, 0.3626, 0.2354], ["Zn", 0.8038, 0.4994, 0.0003], ["O", 0.6719, 0.4411, 0.5949], ["Zn", 0.866, 0.6762, 0.1555], ["O", 0.8443, 0.3438, 0.0462], ["O", 0.8249, 0.413, 0.3349], ["Zn", 0.5286, 0.7274, 0.0831], ["O", 0.8807, 0.8008, 0.0278], ["Zn", 0.8382, 0.8174, 0.873], ["Zn", 0.8525, 0.0405, 0.7376], ["Zn", 0.5046, 0.8772, 0.915], ["Zn", 0.762, 0.4751, 0.728], ["Zn", 0.6547, 0.843, 0.678], ["Zn", 0.5084, 0.6089, 0.4436], ["O", 0.3589, 0.5063, 0.9749], ["O", 0.249, 0.0199, 0.2319], ["O", 0.3548, 0.3344, 0.1822], ["Zn", 0.4231, 0.3701, 0.3327], ["Zn", 0.6235, 0.5276, 0.2336], ["O", 0.4463, 0.8473, 0.1765], ["Zn", 0.9935, 0.3961, 0.3567]]}, "structure_after_r2scan": {"lattice_angstrom": [[11.767, -0.095, 0.273], [-0.095, 11.7, 0.34], [0.273, 0.34, 12.364]], "sites_fractional": [["Zn", 0.4532, 0.5782, 0.8209], ["O", 0.4858, 0.6176, 0.1587], ["O", 0.0424, 0.1423, 0.0401], ["Mg", 0.6927, 0.1868, 0.6557], ["O", 0.0431, 0.287, 0.2425], ["Zn", 0.1287, 0.2586, 0.488], ["Mg", 0.125, 0.2268, 0.9129], ["O", 0.6613, 0.8405, 0.9893], ["O", 0.4955, 0.4285, 0.7911], ["Mg", 0.0682, 0.5423, 0.0631], ["O", 0.5105, 0.7724, 0.3699], ["O", 0.3666, 0.4105, 0.5925], ["O", 0.1962, 0.5151, 0.1674], ["Zn", 0.1693, 0.7133, 0.4601], ["O", 0.5346, 0.0266, 0.8603], ["O", 0.0076, 0.66, 0.1538], ["Zn", 0.5134, 0.4562, 0.6331], ["Zn", 0.2702, 0.4871, 0.4765], ["Zn", 0.4998, 0.901, 0.4624], ["Zn", 0.1986, 0.1045, 0.7116], ["O", 0.7148, 0.2351, 0.8151], ["O", 0.9123, 0.9359, 0.8253], ["Mg", 0.4059, 0.2027, 0.1], ["Zn", 0.3848, 0.37, 0.9115], ["O", 0.1014, 0.3871, 0.994], ["O", 0.1435, 0.6647, 0.9552], ["O", 0.3281, 0.6668, 0.7716], ["O", 0.0146, 0.551, 0.3766], ["Zn", 0.7592, 0.0402, 0.287], ["Mg", 0.6804, 0.7799, 0.3498], ["O", 0.8648, 0.6229, 0.5401], ["Zn", 0.695, 0.3946, 0.4297], ["Mg", 0.3815, 0.2481, 0.5625], ["Zn", 0.0404, 0.1172, 0.2933], ["Zn", 0.9971, 0.2905, 0.0927], ["Zn", 0.9669, 0.0338, 0.9426], ["O", 0.5201, 0.1775, 0.6249], ["O", 0.3619, 0.8481, 0.9439], ["O", 0.7605, 0.7549, 0.7527], ["Zn", 0.3318, 0.9194, 0.0794], ["Zn", 0.1201, 0.62, 0.267], ["O", 0.277, 0.2724, 0.8455], ["Mg", 0.8532, 0.5951, 0.3732], ["O", 0.2163, 0.2357, 0.6171], ["O", 0.0401, 0.7402, 0.7217], ["Zn", 0.6827, 0.6306, 0.827], ["Mg", 0.3031, 0.6989, 0.9238], ["Zn", 0.5711, 0.2254, 0.2654], ["O", 0.3162, 0.0879, 0.0218], ["O", 0.6903, 0.0065, 0.6672], ["Zn", 0.0141, 0.6712, 0.8594], ["O", 0.1523, 0.5691, 0.5492], ["O", 0.5449, 0.6889, 0.8904], ["Zn", 0.2466, 0.9633, 0.8972], ["Zn", 0.1648, 0.0652, 0.1088], ["Zn", 0.344, 0.1125, 0.3334], ["Zn", 0.698, 0.6277, 0.5504], ["O", 0.8392, 0.7474, 0.2989], ["O", 0.6346, 0.0116, 0.4182], ["O", 0.7211, 0.1847, 0.2281], ["Zn", 0.9539, 0.2892, 0.686], ["O", 0.4892, 0.882, 0.6267], ["Zn", 0.6763, 0.0808, 0.8884], ["Zn", 0.0569, 0.9052, 0.7504], ["Zn", 0.207, 0.4912, 0.91], ["Zn", 0.2674, 0.9207, 0.5581], ["Mg", 0.4012, 0.1397, 0.8805], ["Zn", 0.7525, 0.9565, 0.5125], ["O", 0.6949, 0.7974, 0.5132], ["O", 0.3357, 0.042, 0.77], ["O", 0.7216, 0.2369, 0.489], ["Zn", 0.248, 0.3694, 0.7083], ["Zn", 0.4901, 0.0264, 0.7007], ["Zn", 0.5239, 0.9533, 0.2256], ["Zn", 0.578, 0.1522, 0.4737], ["Zn", 0.0589, 0.7882, 0.0599], ["O", 0.4905, 0.2573, 0.9646], ["Zn", 0.0365, 0.9792, 0.5049], ["Zn", 0.7611, 0.9343, 0.0819], ["O", 0.9851, 0.3459, 0.5124], ["O", 0.4705, 0.1107, 0.2168], ["O", 0.09, 0.8612, 0.4093], ["Mg", 0.1876, 0.6427, 0.6839], ["O", 0.6785, 0.9105, 0.2198], ["O", 0.9172, 0.006, 0.2867], ["O", 0.3946, 0.5415, 0.3724], ["O", 0.1375, 0.9803, 0.6273], ["O", 0.2697, 0.7599, 0.5743], ["O", 0.7181, 0.4775, 0.8626], ["Zn", 0.8953, 0.7506, 0.6279], ["O", 0.1133, 0.0436, 0.847], ["O", 0.0255, 0.1349, 0.4489], ["Zn", 0.8365, 0.2395, 0.9298], ["O", 0.9408, 0.5533, 0.9439], ["Zn", 0.9544, 0.8518, 0.3304], ["Zn", 0.3616, 0.5072, 0.1268], ["O", 0.6703, 0.5944, 0.3821], ["Zn", 0.7897, 0.3284, 0.2121], ["Zn", 0.6085, 0.3417, 0.8725], ["O", 0.9802, 0.2654, 0.8424], ["O", 0.8008, 0.0725, 0.981], ["Zn", 0.9984, 0.4359, 0.8448], ["O", 0.5865, 0.3849, 0.3011], ["O", 0.3475, 0.9695, 0.4272], ["O", 0.9295, 0.4527, 0.7009], ["O", 0.7233, 0.5962, 0.1087], ["Mg", 0.9947, 0.5121, 0.5471], ["Zn", 0.8821, 0.2076, 0.4895], ["O", 0.4376, 0.2203, 0.4119], ["Mg", 0.3965, 0.7056, 0.2734], ["O", 0.1531, 0.4877, 0.7691], ["O", 0.1622, 0.91, 0.0537], ["O", 0.234, 0.7249, 0.3115], ["O", 0.2333, 0.351, 0.3917], ["Mg", 0.2415, 0.8975, 0.3145], ["O", 0.5289, 0.6277, 0.6045], ["O", 0.866, 0.1657, 0.6465], ["O", 0.8966, 0.914, 0.5757], ["Mg", 0.41, 0.7359, 0.6447], ["Zn", 0.199, 0.3603, 0.2371], ["Zn", 0.7961, 0.4956, 0.0042], ["O", 0.6743, 0.4456, 0.5898], ["Zn", 0.848, 0.7027, 0.1471], ["O", 0.8407, 0.3406, 0.0563], ["O", 0.8254, 0.4285, 0.3205], ["Zn", 0.5933, 0.6882, 0.0474], ["O", 0.89, 0.8283, 0.0329], ["Zn", 0.8031, 0.8269, 0.8945], ["Zn", 0.8529, 0.0116, 0.7011], ["Zn", 0.523, 0.8654, 0.9068], ["Zn", 0.7716, 0.4485, 0.7074], ["Zn", 0.6458, 0.8392, 0.6635], ["Zn", 0.5084, 0.6193, 0.4473], ["O", 0.3532, 0.5259, 0.9648], ["O", 0.201, 0.0643, 0.2617], ["O", 0.3611, 0.3403, 0.1796], ["Zn", 0.4124, 0.3785, 0.3331], ["Zn", 0.6166, 0.5398, 0.2386], ["O", 0.3847, 0.8724, 0.2114], ["Zn", 0.9859, 0.3931, 0.3502]]}, "run_times": ["r²SCAN and HSE06 on the channel's crystal in our DFT code (4 atoms): 11 s on 16 vCPUs (Intel Xeon).", "melt, quench and vibrations of the glass with PET-MAD, 6 runs (140 atoms): 1,102 to 3,442 s each on 4 vCPUs (AMD EPYC, Intel Xeon).", "r²SCAN relaxation of the glass in our DFT code, 6 runs (140 atoms): 348 to 850 s each on 16 vCPUs (Intel Xeon).", "levels of the glass in our DFT code, once with HSE06 and twice with dielectric-dependent PBE0, 6 runs (140 atoms): 818 to 3,682 s each on 16 vCPUs (Intel Xeon).", "melt and quench of the insulator on the channel with PET-MAD, 10 runs (327 atoms): 1,669 to 2,288 s each on 16 vCPUs (AMD EPYC).", "r²SCAN relaxation of the stack in our DFT code, 10 runs (417 atoms): 431 to 1,272 s each on 16 vCPUs (Intel Xeon)."]}